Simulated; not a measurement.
{"formula": "Ti6CTe", "space_group": "R-3m", "property": "optical response and colour of a metal", "method": {"name": "r²SCAN", "program": "dft", "known_error": "In our tests on 21 metals, its reflectance near 633 nm missed the measured one by 4 percentage points in the median, but by 19 to 28 in copper, TiN and AuAl₂, and in an earlier test by 38 in VN."}, "notes": ["The spectrum is that of independent particles, without local fields or spin–orbit coupling. The free electrons' damping isn't calculated, but taken as 0.1 eV. The transitions between bands are smeared by 0.1 eV, and their lifetimes, which would smooth peaks and dips, are left out.", "A reflectance is a flat surface's at normal incidence, and the colour is that of its mirror reflection in daylight. They and ε are means over polarisations. The film is free-standing and has that mean ε, and the sunlight is AM1.5G. The sphere is far smaller than the wavelength, and a value for a range is a mean over photon energy. The dip is the lowest clear local minimum from 390 to 750 nm, and its place is only rough.", "The lowest plasmon is taken as the first energy at which ε₁ rises through zero with an ε₂ under 2, or under 5 if that zero is sharp. The strongest peak of energy loss can lie far higher. Over 8 eV ε₁ often grazes zero, so the plasmon can be many eV wide, and another zero could have counted. Its energy hasn't been tested against measurement."], "values": {"unscreened_plasma_energy_of_free_electrons_eV": 2.59, "least_unscreened_plasma_energy_over_polarisations_eV": 2.38, "polarisation_of_plasmon_and_onset": "along c", "lowest_plasmon_eV": 17.93, "interband_onset_eV": null, "reflectance_percent": {"450 nm": 54, "550 nm": 57, "633 nm": 55, "650 nm": 54}, "permittivity_at_633_nm": {"ε1": 6.7, "ε2": 26}, "dip_in_reflectance": {"wavelength_nm": 720, "reflectance_percent": 53}, "interband_ε2": {"0.5 eV": 46, "0.75 eV": 34, "1 eV": 30, "1.25 eV": 31, "1.5 eV": 27, "2 eV": 27, "3 eV": 12, "5 eV": 7.5}, "colour_CIELAB": {"L*": 80, "a*": -3, "b*": 2, "C*": 3}, "sunlight_absorbed_by_an_opaque_piece_percent": 44, "daylight_through_a_10_nm_film_percent": 17, "width_of_hyperbolic_range_eV": 0.0, "absorption_of_a_small_sphere_in_water_um2_per_um3": {"400 to 700 nm": 14, "700 to 1350 nm": 4.4}, "mean_interband_ε2_from_800_to_2500_nm": 33}, "structure": {"cell": {"a": 8.041, "c": 7.017}, "sites": [["Ti", "18h", 0.1279, 0.8721, 0.1493], ["C", "3a", 0, 0, 0], ["Te", "3b", 0, 0, 0.5]], "relaxed_in": "r²SCAN", "starting_structure": "a calculated one from the Alexandria database"}, "ground_state": {"method": "r²SCAN", "program": "dft", "energy_above_hull_meV_per_atom": 90, "magnetic_order": "none"}, "notes_on_the_results": {"notes": ["The free electrons' plasma energy is 2.59 eV (2.4 across c and 3.0 along c). The plasmon is given for light polarised along c, where the crystal conducts best. That polarisation's ε₁ first rises through zero at 0.80 eV, but with an ε₂ of 40 that is too damped to count as a plasmon. The lowest zero that is sharp, or has little loss, is the plasmon at 17.93 eV.", "For light polarised along c, the ε₂ of the transitions between bands is already over 1 at 0.3 eV, the lowest energy that is looked at, so no onset is given. A clear window, in which it stays under 1 just above the plasmon, is looked for only where the plasmon lies under 5 eV.", "At 633 nm, depending on the polarisation, it reflects 53% across c and 58% along c, a contrast of 5 points.", "Between 0.5 and 5 eV, a small sphere of it in water absorbs with its most prominent peak at 3.18 eV, where its cross-section for each volume is 29 μm² per μm³ and ε is −1.1 + 11i for the polarisation that absorbs most. By 5 eV that cross-section has risen further, to 70. The sphere's plasmon needs ε₁ near −3.5 and a small ε₂.", "From 0.3 eV, the lowest energy that is looked at, to 0.80 eV, ε₁ is negative for one polarisation and positive for another, and that is the widest of several such stretches. But to count as hyperbolic it has to be larger in size than ε₂ in both, and no such range is 0.05 eV wide. Within that stretch it comes nearest at 0.53 eV, where ε is 5.4 + 44i across c and −6.8 + 56i along c."]}, "run_times": {"this_property": ["r²SCAN single point with independent-particle optics (8 atoms, 540 k-points, 118 bands, k·p interpolation between the k-points): 62 s on 4 vCPUs (AMD EPYC)."]}}